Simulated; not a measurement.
{"formula": "Y2Pd5Au", "space_group": "Pbam", "property": "relaxed structure and formation energy", "method": {"name": "r²SCAN", "program": "dft", "known_error": "On alloys and other crystals with few anions or none in our tests, it missed measured formation enthalpies by 0.05 eV per atom and volumes by 1.5% on average. Its competing phases and elements may have used any of our builds. Put on one zero, their energies agreed within 0.13 meV per atom in nine of ten, but about one magnetic run in fifty ended in another state."}, "notes": ["A learned potential took the relaxation's first steps, and DFT finished it. No distortion of lower symmetry was looked for, except any that an order of spins or orbitals brings, so the crystal may be unstable against one.", "The values with spin–orbit coupling rest on a further run, with no atom moved. All the others leave it out.", "The hull is built from a list of measured and predicted phases of these elements, in the same method. Most of those were relaxed by a learned potential and then loosely by DFT, which in a few left the potential's cell as it was.", "In our tests the cohesive energies of 22 transition metals missed by 0.4 eV per atom on average, and a compound carries its elements' errors in proportion.", "The states at the Fermi level are averaged over about 0.1 eV.", "A label such as Pd1 counts that element's sites, in the structure's order.", "The formation energy is relative to hcp Y (ferromagnetic in r²SCAN, unlike the real metal; the moments lower that metal by about 40 meV per Y atom), fcc Pd (ferromagnetic in r²SCAN, unlike the real metal; the moments lower that metal by about 10 meV per Pd atom) and fcc Au.", "Our list of phases has no other structure of this formula, so none was compared."], "values": {"formation_energy_eV_per_atom": -0.907, "energy_above_hull_meV_per_atom": 0, "cohesive_energy_eV_per_atom": 4.93, "band_gap_eV": 0.0, "states_at_fermi_level_per_eV_per_atom": 0.18, "unenhanced_sommerfeld_coefficient_mJ_per_K2_per_mol_of_atoms": 0.42, "density_g_per_cm3": 10.8, "volume_Å3_per_atom": 17.43, "magnetic_order": "none", "formation_energy_with_spin_orbit_eV_per_atom": -0.908, "band_gap_with_spin_orbit_eV": 0.0, "states_at_fermi_level_with_spin_orbit_per_eV_per_atom": 0.18, "dimensions_of_bonding": 3, "is_polar": false, "nearest_neighbours_Å": {"Y–Pd": 2.87, "Pd–Au": 2.88}, "neighbours": {"Y": "10 Pd at 2.87 to 2.93 Å and 2 Au at 2.99 Å [cuboctahedron]", "Pd1": "2 Au at 2.90 Å, 6 Pd (2 at 2.90 and 4 at 2.94 Å) and 4 Y at 2.90 Å [cuboctahedron]", "Pd2": "4 Y (2 at 2.87 and 2 at 2.93 Å), 2 Au at 2.88 Å and 6 Pd (2 at 2.92 and 4 at 2.94 Å) [cuboctahedron]", "Pd3": "4 Y (2 at 2.89 and 2 at 2.90 Å), 7 Pd (3 at 2.90, 2 at 2.92 and 2 at 2.94 Å) and 1 Au at 2.90 Å [cuboctahedron]", "Au": "8 Pd (4 at 2.88 and 4 at 2.90 Å) and 4 Y at 2.99 Å [cuboctahedron]"}, "lowest_mixture_of_other_formulas": [{"formula": "YPd3", "space_group": "Pm-3m", "share_of_atoms": 0.5, "formation_energy_eV_per_atom": -0.883, "structure_is_from": "the Materials Project"}, {"formula": "YPd2Au", "space_group": "P4/mmm", "share_of_atoms": 0.5, "formation_energy_eV_per_atom": -0.867, "structure_is_from": "Alexandria"}], "energy_above_that_mixture_meV_per_atom": -32}, "structure": {"cell": {"a": 5.792, "b": 11.585, "c": 4.156}, "sites": [["Y", "4g", 0.2341, 0.1296, 0], ["Pd", "2b", 0, 0, 0.5], ["Pd", "4g", 0.2393, 0.3771, 0], ["Pd", "4h", 0.0143, 0.7501, 0.5], ["Au", "2d", 0, 0.5, 0.5]], "relaxed_in": "r²SCAN", "before_relaxation": {"source": "a calculated one from the Alexandria database", "space_group": "Pbam", "cell": {"a": 5.84, "b": 11.674, "c": 4.205}, "sites": [["Y", "4g", 0.2345, 0.1296, 0], ["Pd", "2b", 0, 0, 0.5], ["Pd", "4g", 0.2397, 0.3772, 0], ["Pd", "4h", 0.0144, 0.7503, 0.5], ["Au", "2d", 0, 0.5, 0.5]]}}, "notes_on_the_results": {"notes": ["The relaxed crystal is itself among the listed phases, one from Alexandria.", "No lower state came from starting with parallel spins."]}, "run_times": {"relaxation_and_ground_state": ["The learned potential PET-MAD, first guess at the structure, which DFT may not use (16 atoms): 10 s on 4 vCPUs (AMD EPYC).", "r²SCAN single point, 2 runs (16 atoms): 15 s (120 k-points, light settings) and 38 s (32 k-points, spin-polarised) on 4 vCPUs.", "r²SCAN single point, 3 runs (16 atoms): from 11 s (120 k-points, spin-polarised, light settings) to 13 s (288 k-points) on 16 vCPUs (AMD EPYC), summing to 37 s.", "r²SCAN relaxation (16 atoms, 140 k-points, 5 steps): 16 s on 16 vCPUs (AMD EPYC).", "r²SCAN single point with band energies (16 atoms, 180 k-points, bands at 156 k-points): 34 s on 16 vCPUs (Intel Xeon).", "r²SCAN single point with density of states (16 atoms, 64 k-points, 512-point k-mesh for the density of states): 14 s on 16 vCPUs (AMD EPYC).", "r²SCAN+SOC single point with density of states (16 atoms, 64 k-points, 512-point k-mesh for the density of states): 66 s on 16 vCPUs (Intel Xeon).", "Together these used 49 vCPU-minutes."]}}